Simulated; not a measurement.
{"formula": "Ba2YAg3Bi4", "space_group": "P-4m2", "property": "relaxed structure and formation energy", "method": {"name": "r²SCAN+rVV10", "program": "our DFT code"}, "notes": ["A learned potential took the relaxation's first steps, and DFT finished it. No distortion of lower symmetry was looked for, except any that an order of spins or orbitals brings, so the crystal may be unstable against one.", "The hull is built from a list of measured and predicted phases of these elements, in the same method. Most of those were relaxed by a learned potential and then loosely by DFT, which in a few left the potential's cell as it was.", "In our tests the cohesive energies of 22 transition metals missed by 0.4 eV per atom on average, and a compound carries its elements' errors in proportion.", "Without spin–orbit coupling, which lowers free atoms of Tl, Pb, Bi and Po, the cohesive energy is too high.", "The states at the Fermi level are averaged over about 0.1 eV.", "A label such as Ag1 counts that element's sites, in the structure's order.", "Our list of phases has no other structure of this formula, so none was compared."], "structure": {"cell": {"a": 5.009, "c": 12.229}, "sites": [["Ba", "2g", 0, 0.5, 0.2763], ["Y", "1a", 0, 0, 0], ["Ag", "1b", 0.5, 0.5, 0], ["Ag", "2g", 0, 0.5, 0.6239], ["Bi", "1c", 0.5, 0.5, 0.5], ["Bi", "1d", 0, 0, 0.5], ["Bi", "2g", 0, 0.5, 0.8564]], "relaxed_in": "r²SCAN+rVV10", "before_relaxation": {"source": "a calculated one from the Alexandria database", "space_group": "P-4m2", "cell": {"a": 5.042, "c": 12.562}, "sites": [["Ba", "2g", 0, 0.5, 0.2729], ["Y", "1a", 0, 0, 0], ["Ag", "1b", 0.5, 0.5, 0], ["Ag", "2g", 0, 0.5, 0.6275], ["Bi", "1c", 0.5, 0.5, 0.5], ["Bi", "1d", 0, 0, 0.5], ["Bi", "2g", 0, 0.5, 0.8576]]}}, "values": {"formation_energy_eV_per_atom": -0.603, "energy_above_hull_meV_per_atom": 107, "cohesive_energy_eV_per_atom": 3.45, "band_gap_eV": 0.0, "states_at_fermi_level_per_eV_per_atom": 0.4, "unenhanced_sommerfeld_coefficient_mJ_per_K2_per_mol_of_atoms": 0.95, "density_g_per_cm3": 8.24, "volume_Å3_per_atom": 30.68, "magnetic_order": "none", "formation_energy_with_spin_orbit_eV_per_atom": -0.585, "band_gap_with_spin_orbit_eV": 0.0, "states_at_fermi_level_with_spin_orbit_per_eV_per_atom": 0.45, "dimensions_of_bonding": 3, "is_polar": false, "nearest_neighbours_Å": {"Ag–Bi": 2.84, "Y–Bi": 3.06, "Ba–Bi": 3.71}, "neighbours": {"Ba": "8 Bi (4 at 3.71 and 4 at 3.90 Å), 7 Ag (4 at 3.75, 2 at 4.21 and 1 at 4.25 Å) and 2 Y at 4.21 Å", "Y": "4 Bi at 3.06 Å, 4 Ag at 3.54 Å and 4 Ba at 4.21 Å", "Ag1": "4 Bi at 3.06 Å, 4 Y at 3.54 Å and 4 Ba at 4.21 Å", "Ag2": "5 Bi (1 at 2.84 and 4 at 2.93 Å) and 4 Ba at 3.75 Å", "Bi1 and Bi2": "4 Ag at 2.93 Å, 4 Bi at 3.54 Å and 4 Ba at 3.71 Å [distorted cuboctahedron]", "Bi3": "3 Ag (1 at 2.84 and 2 at 3.06 Å), 2 Y at 3.06 Å and 4 Ba at 3.90 Å"}, "lowest_mixture_of_other_formulas": [{"formula": "BaBi2", "space_group": "P2_1/m", "share_of_atoms": 0.3, "formation_energy_eV_per_atom": -0.817, "structure_is_by_analogy": true}, {"formula": "BaAgBi", "space_group": "P6_3/mmc", "share_of_atoms": 0.3, "formation_energy_eV_per_atom": -0.791, "structure_is_from": "the Materials Project"}, {"formula": "YBi", "space_group": "Fm-3m", "share_of_atoms": 0.2, "formation_energy_eV_per_atom": -1.141, "structure_is_from": "the Materials Project"}, {"formula": "Ag", "share_of_atoms": 0.2}], "energy_above_that_mixture_meV_per_atom": 107}, "notes_on_the_results": {"notes": ["The values with spin–orbit coupling rest on a further run, with no atom moved. All the others leave it out. In our tests on six compounds, our DFT code and VASP differed by 0.01 eV per atom on average in the coupling's effect on the formation energy. The coupling's change in the states at the Fermi level is only rough, above all near a band's edge, since its tetrahedra aren't corrected for the bands' curvature.", "The formation energy is relative to bcc Ba, hcp Y (ferromagnetic in r²SCAN+rVV10, unlike the real metal; the moments lower that metal by about 40 meV per Y atom), fcc Ag and rhombohedral Bi.", "Weak moments appear on a coarse mesh of k-points, but not on the finest."], "on_the_method": {"known_error": "On compounds with a large volume per atom in our tests, it missed measured formation enthalpies by 0.06 eV per atom and volumes by 1.7% on average. Its competing phases and elements may have used any of our builds. Put on one zero, their energies agreed within 0.13 meV per atom in nine of ten, but about one magnetic run in fifty ended in another state."}}, "run_times": {"relaxation_and_ground_state": ["The learned potential PET-MAD, first guess at the structure, which DFT may not use (10 atoms): 10 s on 4 vCPUs (Intel Xeon).", "Our DFT code, r²SCAN+rVV10 single point, 8 runs (10 atoms): from 12 s (32 k-points, spin-polarised) to 66 s (150 k-points, spin-polarised, light settings) on 4 vCPUs, summing to 3.8 min.", "Our DFT code, r²SCAN+rVV10 single point, 5 runs (spin-polarised): from 17 s to 38 s (both of those: 10 atoms, 294 k-points) on 16 vCPUs, summing to 2.2 min.", "Our DFT code, r²SCAN+rVV10 relaxation (10 atoms, 128 k-points, spin-polarised, 5 steps): 57 s on 16 vCPUs (Intel Xeon).", "Our DFT code, r²SCAN+rVV10 single point with band energies (10 atoms, 144 k-points, bands at 102 k-points): 23 s on 16 vCPUs (Intel Xeon).", "Our DFT code, r²SCAN+rVV10 single point with density of states (10 atoms, 64 k-points, 512-point k-mesh for the density of states): 15 s on 16 vCPUs (Intel Xeon).", "Our DFT code, r²SCAN+rVV10+SOC single point with density of states (10 atoms, 64 k-points, 512-point k-mesh for the density of states): 47 s on 16 vCPUs (Intel Xeon).", "Together these used 89 vCPU-minutes."]}}